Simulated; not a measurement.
{"material": "amorphous SiO₂/largely crystalline HfO₂ with an oxide layer of 50% Ag and 50% Y, at 10.9×10¹⁴ cations/cm²", "family": "thinner and thicker dipole layers between amorphous silica and largely crystalline hafnia", "design": {"dopant": "Ag", "codopant": "Y", "share": 50, "cations": 12}, "added_cations_1e14_per_cm2": {"Ag": 5.44, "Y": 5.44}, "method": "Learned potentials made this structure. NEP89 quenched the two films, and PET-MAD relaxed them, and then, with every mass set to 25 u, melted the middle of the stack at 5000 K, held it at 3200 K for 4.5 ps, cooled it to 1400 K in 9 ps and then to 100 K, and relaxed it. r²SCAN at 500 eV (PAW, Γ point, dipole correction) then relaxed it for up to 12 steps, towards 0.12 eV/Å. Atoms tagged 0 stayed where the potentials put them, and those tagged 2 moved as one body. The undoped stacks' and crystalline oxides' values were calculated beforehand in the DFT code, with the same PAW files. A threshold shift is the vacuum step of a blank, which is the same stack with a layer of HfO₂, less this stack's. The blank's layer has as many cations as this one. What HSE06 adds to the blank is taken from a blank with eight. No cell was tested for whether bonds still join the silica to the hafnia.", "check_against_measurements": "At this dose the method failed its check. With La, Al and Y, mean shifts from the blank were 0.37 V off, where predicting no shift gives 0.29, though the three came out in the measured order. From the stack with no layer, which wasn't the check's zero, they were 0.20 V off. The measured values were interpolated or scaled from other doses, and the other elements and quantities are unchecked at this one. No measured shift was compared for Ag. Measured with Y alone, in other stacks: −0.14 V for 0.1 nm of its oxide, and −0.22 V for 0.7 nm (Zheng et al., IEEE Transactions on Electron Devices, 2022).", "limits": "There is no silicon channel, gate metal or fixed charge, and the layer was put at the interface by hand. The potentials have no explicit long-range electrostatics. PET-MAD's energies favour large dipoles more than r²SCAN's do, so it probably exaggerates differences between layers. The slab's free faces can set its gap. The melt's height is fixed by an assumed volume for each oxide, which the added thickness mostly repeats.", "note": "This is one small glass. Its step scatters from glass to glass by 0.6 to 1.2 V, depending on the layer, so only the mean of many is a prediction. A state's shares are as the DFT code divides it among the atoms, and another division would give other shares.", "zero_of_the_shifts": "The blank only adds HfO₂ to HfO₂, which should shift nothing, yet its vacuum step lies 0.41 ± 0.05 V from that of the stack with no layer, for an unknown cause. So the zero of these shifts is unsure by about that much, and those from the blank were mostly more negative than the measured ones.", "threshold_shift_of_all_cells_V": {"mean": -1.019, "standard_error": 0.088, "cells": 117, "mean_from_the_stack_with_no_layer": -0.579}, "r2SCAN": {"vacuum_step_hafnia_less_silica_eV": -2.332, "slab_gap_eV": 1.139, "highest_filled_state_shares": {"O": 0.59, "Si": 0.03, "Hf": 0.0, "Ag": 0.37, "Y": 0.0}, "lowest_empty_state_shares": {"O": 0.35, "Si": 0.02, "Hf": 0.03, "Ag": 0.57, "Y": 0.02}, "threshold_shift_V": -0.459, "largest_force_left_eV_per_angstrom": 0.074, "dopants": {"Ag": {"effective_coordination_number": 3.02, "oxygen_bond_angstrom": 2.289, "share_of_its_oxygens_on_Si": 0.71, "share_of_its_oxygens_on_Hf": 0.35}, "Y": {"effective_coordination_number": 5.52, "oxygen_bond_angstrom": 2.276, "share_of_its_oxygens_on_Si": 0.3, "share_of_its_oxygens_on_Hf": 0.73}}, "Si_O_Si_bridges": 42, "oxygens_on_one_Si": 12, "O_O_bonds": 0}, "structure_from_the_learned_potentials": {"cell_angstrom": [10.5, 10.5, 30.0], "elements": "O O O O O O Si O O O O Si O Si O O O O O O Si Si O O O Si O O Si Si O O Si O O O Si Si O O O Si O Si O Si O O O O O Si Si Si O O Si Si O Si O Si O Si O O O Si O O O Si O Hf Hf O O Hf O Hf Hf O O Hf O O Hf O O O O O Hf Hf Hf O O O O O O Hf O Hf O O O Hf O Hf O Hf Hf Hf O O Hf O O O O O O Hf O O O O O O O O Hf O O O Hf Hf O O Hf Hf O O O Ag O O Ag O O Y Y Y O Y Y O Ag O Y O Ag O O Ag O Ag", "tags": "011100101001001010101011100101000010110010110100011001110010010011011101122211221122222221111111222122221222111221111121211112221121122121222111111111111111111111111111", "positions_angstrom": [[5.513, 0.102, 5.576], [9.73, 0.498, 9.805], [0.158, 6.452, 12.706], [6.503, 7.023, 10.156], [1.048, 9.253, 6.34], [4.401, 6.578, 8.464], [4.339, 3.881, 9.715], [0.268, 1.223, 5.535], [5.91, 10.283, 12.673], [9.171, 1.807, 7.521], [7.974, 6.078, 5.407], [4.47, 9.523, 17.461], [6.774, 4.021, 6.385], [9.333, 6.546, 8.149], [8.342, 10.391, 11.953], [2.059, 8.61, 8.653], [7.88, 6.531, 12.278], [5.366, 3.629, 8.467], [9.055, 6.416, 9.77], [2.837, 3.448, 9.027], [5.231, 7.604, 9.382], [8.251, 4.642, 6.186], [4.207, 5.208, 10.574], [6.127, 4.163, 13.036], [0.229, 0.932, 15.502], [6.03, 10.327, 8.59], [4.247, 4.987, 6.422], [6.44, 0.223, 10.095], [10.263, 1.562, 8.674], [2.632, 8.716, 10.18], [8.074, 7.434, 7.594], [4.642, 2.486, 6.168], [9.298, 1.867, 5.901], [9.106, 3.44, 5.464], [2.137, 2.292, 11.236], [2.879, 0.58, 6.075], [6.87, 0.537, 11.629], [0.511, 4.843, 12.477], [4.71, 0.629, 8.05], [7.489, 8.835, 5.48], [2.726, 0.688, 13.289], [4.408, 0.924, 6.46], [1.955, 7.637, 11.192], [1.986, 0.838, 11.88], [7.22, 0.104, 7.537], [6.373, 3.488, 11.594], [5.75, 8.758, 8.353], [9.016, 5.047, 7.575], [2.831, 7.26, 6.519], [5.072, 2.863, 10.82], [2.334, 10.202, 10.772], [1.318, 0.357, 6.456], [1.547, 7.996, 7.246], [1.62, 3.358, 10.117], [9.627, 4.148, 12.86], [1.148, 4.643, 10.997], [7.268, 7.373, 6.161], [4.265, 6.544, 6.842], [3.751, 9.532, 18.946], [5.257, 3.793, 6.854], [1.049, 0.831, 7.992], [0.754, 7.879, 12.231], [5.643, 7.14, 6.2], [7.098, 10.354, 5.925], [7.221, 2.102, 11.884], [4.208, 8.413, 10.345], [0.276, 7.023, 7.529], [9.793, 10.353, 11.28], [7.301, 4.508, 10.68], [0.253, 2.905, 9.384], [8.124, 0.929, 5.263], [7.719, 6.091, 10.717], [10.416, 10.079, 18.246], [0.416, 1.852, 24.306], [0.417, 7.107, 24.304], [5.669, 3.005, 24.728], [1.674, 4.675, 13.635], [5.272, 6.018, 17.038], [9.17, 8.257, 24.729], [9.167, 9.692, 23.201], [1.0, 3.196, 19.752], [9.962, 1.902, 20.429], [2.161, 8.255, 24.731], [7.416, 7.108, 24.31], [7.416, 0.603, 22.72], [3.916, 0.603, 22.718], [2.167, 4.441, 23.208], [5.667, 8.256, 24.737], [9.167, 5.814, 24.678], [5.52, 3.896, 17.898], [6.48, 7.135, 20.259], [1.978, 7.073, 19.898], [3.834, 0.392, 20.499], [4.377, 3.955, 19.526], [8.096, 1.612, 20.918], [3.519, 9.716, 16.139], [7.42, 3.329, 22.913], [3.916, 5.854, 22.723], [0.42, 5.846, 22.725], [4.814, 1.974, 19.737], [0.418, 3.32, 22.915], [3.916, 7.105, 24.309], [5.664, 0.565, 24.675], [2.165, 9.69, 23.199], [8.058, 5.487, 18.354], [0.416, 8.57, 22.906], [2.169, 5.812, 24.679], [5.668, 4.445, 23.203], [9.514, 6.505, 16.031], [2.188, 5.896, 18.004], [10.356, 2.865, 17.986], [5.666, 9.693, 23.205], [9.17, 4.443, 23.207], [7.504, 8.873, 20.031], [5.463, 9.562, 21.042], [9.242, 4.775, 21.093], [9.781, 1.158, 17.21], [7.883, 8.752, 18.143], [2.164, 3.002, 24.736], [7.893, 1.457, 17.002], [3.917, 3.328, 22.918], [7.42, 3.08, 19.749], [1.82, 4.482, 21.075], [7.469, 5.28, 20.247], [1.223, 8.432, 13.704], [9.165, 0.562, 24.673], [3.917, 8.576, 22.92], [0.416, 0.596, 22.721], [7.208, 0.504, 19.579], [0.299, 5.328, 18.904], [7.415, 5.855, 22.725], [8.949, 9.985, 21.115], [0.344, 6.244, 20.701], [9.167, 3.004, 24.733], [5.665, 5.814, 24.677], [5.637, 4.584, 21.015], [7.417, 1.859, 24.302], [9.508, 4.675, 17.086], [7.416, 8.577, 22.918], [2.165, 0.56, 24.671], [3.916, 1.855, 24.304], [6.425, 1.881, 18.224], [2.38, 9.567, 21.148], [2.093, 1.517, 20.094], [1.015, 4.828, 16.523], [9.21, 2.111, 13.732], [9.419, 7.571, 20.129], [4.16, 5.977, 18.962], [7.172, 8.246, 15.979], [6.444, 6.127, 15.482], [8.704, 3.767, 15.592], [1.117, 6.426, 15.094], [0.504, 10.402, 20.373], [4.125, 7.603, 20.545], [10.204, 8.795, 11.414], [7.799, 5.122, 14.049], [1.828, 10.138, 14.878], [1.371, 7.505, 17.036], [6.768, 8.292, 12.74], [5.403, 0.354, 17.42], [9.803, 7.828, 17.89], [3.486, 5.872, 16.348], [1.117, 2.99, 15.068], [5.178, 8.053, 17.375], [2.581, 3.84, 18.611], [4.985, 10.162, 14.539], [0.357, 0.668, 12.222], [3.754, 4.856, 12.695]]}, "structure_after_r2SCAN": {"cell_angstrom": [10.5, 10.5, 30.0], "elements": "O O O O O O Si O O O O Si O Si O O O O O O Si Si O O O Si O O Si Si O O Si O O O Si Si O O O Si O Si O Si O O O O O Si Si Si O O Si Si O Si O Si O Si O O O Si O O O Si O Hf Hf O O Hf O Hf Hf O O Hf O O Hf O O O O O Hf Hf Hf O O O O O O Hf O Hf O O O Hf O Hf O Hf Hf Hf O O Hf O O O O O O Hf O O O O O O O O Hf O O O Hf Hf O O Hf Hf O O O Ag O O Ag O O Y Y Y O Y Y O Ag O Y O Ag O O Ag O Ag", "tags": "011100101001001010101011100101000010110010110100011001110010010011011101122211221122222221111111222122221222111221111121211112221121122121222111111111111111111111111111", "positions_angstrom": [[5.513, 0.102, 5.576], [9.693, 0.535, 9.804], [0.099, 6.448, 12.554], [6.504, 7.03, 10.13], [1.048, 9.253, 6.34], [4.401, 6.578, 8.464], [4.331, 3.88, 9.704], [0.268, 1.223, 5.535], [5.88, 10.295, 12.606], [9.171, 1.807, 7.521], [7.974, 6.078, 5.407], [4.153, 9.454, 17.188], [6.774, 4.021, 6.385], [9.333, 6.546, 8.149], [8.349, 10.429, 11.982], [2.059, 8.61, 8.653], [7.86, 6.572, 12.227], [5.366, 3.629, 8.467], [9.057, 6.403, 9.765], [2.837, 3.448, 9.027], [5.227, 7.605, 9.371], [8.251, 4.642, 6.186], [4.23, 5.209, 10.558], [6.087, 4.18, 12.991], [-0.064, 0.982, 15.208], [6.03, 10.327, 8.59], [4.247, 4.987, 6.422], [6.477, 0.219, 10.078], [10.263, 1.562, 8.674], [2.656, 8.749, 10.154], [8.074, 7.434, 7.594], [4.642, 2.486, 6.168], [9.298, 1.867, 5.901], [9.106, 3.44, 5.464], [2.048, 2.341, 11.237], [2.879, 0.58, 6.075], [6.871, 0.549, 11.604], [0.446, 4.846, 12.329], [4.71, 0.629, 8.05], [7.489, 8.835, 5.48], [2.756, 0.69, 13.209], [4.408, 0.924, 6.46], [1.945, 7.715, 11.184], [2.006, 0.851, 11.804], [7.22, 0.104, 7.537], [6.331, 3.502, 11.557], [5.75, 8.758, 8.353], [9.016, 5.047, 7.575], [2.831, 7.26, 6.519], [5.037, 2.841, 10.804], [2.398, 10.268, 10.672], [1.318, 0.357, 6.456], [1.547, 7.996, 7.246], [1.598, 3.384, 10.069], [9.568, 4.158, 12.717], [1.123, 4.71, 10.867], [7.268, 7.373, 6.161], [4.265, 6.544, 6.842], [3.392, 9.469, 18.643], [5.257, 3.793, 6.854], [1.049, 0.831, 7.992], [0.648, 7.888, 12.101], [5.643, 7.14, 6.2], [7.098, 10.354, 5.925], [7.194, 2.118, 11.848], [4.22, 8.413, 10.351], [0.276, 7.023, 7.529], [9.769, 10.345, 11.244], [7.271, 4.513, 10.646], [0.236, 2.921, 9.351], [8.124, 0.929, 5.263], [7.706, 6.088, 10.679], [10.061, 10.091, 17.849], [0.119, 1.817, 23.957], [0.12, 7.072, 23.955], [5.372, 2.97, 24.379], [1.603, 4.669, 13.489], [5.0, 5.992, 16.762], [8.873, 8.222, 24.38], [8.87, 9.657, 22.851], [0.714, 3.143, 19.457], [9.665, 1.844, 20.097], [1.865, 8.22, 24.381], [7.119, 7.074, 23.96], [7.119, 0.568, 22.371], [3.619, 0.568, 22.368], [1.87, 4.406, 22.858], [5.37, 8.222, 24.388], [8.87, 5.78, 24.329], [5.229, 3.873, 17.607], [6.227, 7.086, 19.908], [1.729, 7.012, 19.645], [3.521, 0.347, 20.159], [4.072, 3.912, 19.238], [7.802, 1.568, 20.572], [3.227, 9.577, 15.854], [7.123, 3.294, 22.564], [3.62, 5.819, 22.373], [0.123, 5.811, 22.376], [4.519, 1.94, 19.45], [0.121, 3.285, 22.566], [3.619, 7.07, 23.96], [5.367, 0.53, 24.325], [1.869, 9.655, 22.85], [7.855, 5.506, 18.046], [0.12, 8.535, 22.557], [1.872, 5.778, 24.33], [5.371, 4.411, 22.854], [9.294, 6.395, 15.654], [1.92, 5.863, 17.751], [10.083, 2.822, 17.71], [5.369, 9.658, 22.856], [8.873, 4.408, 22.857], [7.208, 8.845, 19.665], [5.178, 9.521, 20.692], [8.954, 4.764, 20.752], [9.417, 1.186, 16.856], [7.542, 8.726, 17.778], [1.868, 2.967, 24.386], [7.516, 1.392, 16.649], [3.62, 3.293, 22.569], [7.141, 3.044, 19.405], [1.563, 4.431, 20.76], [7.183, 5.213, 19.896], [1.013, 8.454, 13.593], [8.869, 0.527, 24.324], [3.621, 8.542, 22.571], [0.119, 0.561, 22.372], [6.906, 0.476, 19.236], [0.048, 5.258, 18.639], [7.119, 5.82, 22.376], [8.646, 9.954, 20.769], [0.053, 6.25, 20.37], [8.87, 2.97, 24.384], [5.368, 5.78, 24.328], [5.353, 4.539, 20.699], [7.12, 1.824, 23.953], [9.331, 4.644, 16.831], [7.119, 8.542, 22.569], [1.868, 0.525, 24.322], [3.619, 1.82, 23.954], [6.091, 1.844, 17.89], [2.066, 9.53, 20.817], [1.792, 1.453, 19.754], [0.812, 4.801, 16.279], [8.97, 2.12, 13.549], [9.202, 7.618, 19.735], [3.879, 5.925, 18.673], [6.756, 8.417, 15.577], [6.243, 6.159, 15.296], [8.523, 3.642, 15.416], [1.038, 6.425, 14.867], [0.197, 10.331, 19.976], [3.849, 7.567, 20.235], [10.11, 8.768, 11.239], [7.76, 5.198, 13.975], [1.566, 10.208, 14.66], [1.065, 7.471, 16.85], [6.687, 8.293, 12.674], [5.034, 0.317, 17.153], [9.445, 7.798, 17.48], [3.205, 5.922, 16.049], [0.952, 2.955, 14.782], [4.911, 8.014, 17.17], [2.298, 3.776, 18.315], [4.754, 10.054, 14.318], [0.405, 0.551, 12.193], [3.739, 4.856, 12.683]]}, "run_times": ["melt and quench of 2 cells with the learned potential PET-MAD, 64 runs (168 atoms): 2,908 to 5,626 s each on 4 vCPUs (AMD EPYC, Intel Xeon).", "r²SCAN relaxation, 120 runs (168 atoms): 112 to 866 s each on 16 vCPUs (AMD EPYC, Intel Xeon).", "HSE06 single point, 4 runs (168 atoms): 666 to 1,757 s each on 16 vCPUs (AMD EPYC, Intel Xeon)."]}